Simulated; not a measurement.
{"formula": "ZnSb", "space_group": "Pbca", "property": "the elastic constants, and the bulk, shear and Young's moduli, in HSE06+D3", "method": {"name": "small strains in HSE06, starting from the crystal as relaxed in HSE06+D3", "program": "dft", "run_in": "HSE06+D3", "as_run": ["The DFT code strained the relaxed crystal in HSE06+D3. Its stresses are corrected for a coarse k-mesh by runs of r²SCAN+rVV10."], "in_general": "The crystal is relaxed in HSE06, with D3 dispersion if its ground state is in HSE06+D3 or has layers, chains or molecules, and strained slightly along each independent direction, in its magnetic order. Each cell's atoms are relaxed on a coarse k-mesh, and r²SCAN's change of stress on a fine one corrects for that, except in magnetic, correlated or nearly gapless insulators. The moduli are Hill's means at 0 K. The DFT code relaxes the crystal and each strained cell's atoms, and gives the stresses. Our own scripts combine them and fit the constants."}, "notes": ["The DFT code strained the relaxed crystal in HSE06+D3. Its stresses are corrected for a coarse k-mesh by runs of r²SCAN+rVV10."], "structure": {"cell": {"a": 6.087, "b": 7.641, "c": 8}, "sites": [["Zn", "8c", 0.0422, 0.1085, 0.129], ["Sb", "8c", 0.1433, 0.5832, 0.8911]], "relaxed_in": "HSE06+D3", "starting_structure": "a measured one from the Crystallography Open Database"}, "values": {"bulk_modulus_in_HSE06+D3_in_GPa": 63, "shear_modulus_in_HSE06+D3_in_GPa": 37, "Young's_modulus_in_HSE06+D3_in_GPa": 93}, "notes_on_the_results": {"notes": ["Elastic constants in GPa (atoms relaxed under strains of about 1%, x along a and y in the plane of a and b): C₁₁ = 113, C₁₂ = 37.4, C₁₃ = 37.7, C₂₂ = 122, C₂₃ = 36.7, C₃₃ = 110, C₄₄ = 22.1, C₅₅ = 51.1, C₆₆ = 41.0.", "A polycrystal, by Hill's mean: bulk modulus 63.2 GPa, shear modulus 37.0 GPa, Young's modulus 92.9 GPa, Poisson's ratio 0.26.", "Held at the hybrid's lattice and not its own, and with its atoms relaxed, r²SCAN+rVV10 gives a bulk modulus of 68.4 GPa and a shear modulus of 37.5 GPa."]}, "run_times": {"this_calculation": ["r²SCAN+rVV10 relaxation in a fixed cell for the elastic constants, 7 runs (16 atoms, 160 k-points): from 80 s to 2.9 min (both of those: 6 steps) on 16 vCPUs, summing to 13 min.", "HSE06+D3 relaxation in a fixed cell for the elastic constants, 6 runs (16 atoms, 16 k-points): from 4.1 min (5 steps) to 8.6 min (6 steps) on 16 vCPUs, summing to 37 min.", "r²SCAN+rVV10 single point for the elastic constants, 6 runs (16 atoms, 16 k-points): 12 to 14 s each on 4 vCPUs (AMD EPYC), summing to 78 s.", "r²SCAN+rVV10 single point for the elastic constants, 6 runs (16 atoms, 160 k-points): 12 to 29 s each on 16 vCPUs, summing to 1.8 min.", "Together these used 14 vCPU-hours."]}}